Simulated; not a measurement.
{"formula": "KMnF3", "space_group": "Pm-3m", "property": "the elastic constants, and the bulk, shear and Young's moduli, in a hybrid", "method": {"name": "small strains in a hybrid, starting from the crystal as relaxed in B3LYP", "program": "dft", "run_in": "B3LYP", "as_run": ["The DFT code strained the relaxed crystal in B3LYP. Its stresses aren't corrected for its coarse k-mesh, since r²SCAN may not hold this insulator's state."], "in_general": "The crystal is strained slightly along each independent direction, in the hybrid that relaxed it and its own magnetic order. Each cell's atoms are relaxed on a coarse k-mesh, and r²SCAN's change of stress on a fine one corrects for that, except in a magnetic or correlated insulator, or where a strain nearly closes r²SCAN's gap. The moduli are Hill's means at 0 K. The DFT code relaxes the crystal and each strained cell's atoms, and gives the stresses. Our own scripts combine them and fit the constants."}, "caution": "Some of these results are doubtful; see the notes after them.", "structure": {"cell": {"a": 4.233}, "sites": [["K", "1a", 0, 0, 0], ["Mn", "1b", 0.5, 0.5, 0.5], ["F", "3c", 0, 0.5, 0.5]], "relaxed_in": "B3LYP", "starting_structure": "a measured one from the Crystallography Open Database"}, "values": {"bulk_modulus_in_GPa": 64, "shear_modulus_in_GPa": 29, "Young's_modulus_in_GPa": 76}, "notes_on_the_results": {"notes": ["The DFT code strained the relaxed crystal in B3LYP. Its stresses aren't corrected for its coarse k-mesh, since r²SCAN may not hold this insulator's state.", "Elastic constants in GPa (atoms relaxed under strains of about 1%): C₁₁ = 113, C₁₂ = 40.0, C₄₄ = 25.0.", "A polycrystal, by Hill's mean: bulk modulus 64.5 GPa, shear modulus 29.2 GPa, Young's modulus 76.1 GPa, Poisson's ratio 0.30."]}, "run_times": {"this_calculation": ["B3LYP relaxation in a fixed cell for the elastic constants, 3 runs (10 atoms, 3×3×3 k-mesh, spin-polarised, 1 step): 9 to 13 s each on 16 vCPUs (AMD EPYC), summing to 35 s."]}}